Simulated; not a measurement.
{"formula": "Li6Pu2O7", "space_group": "P-1", "property": "altermagnetism and spin splitting", "method": {"name": "r²SCAN+U (U = 1 eV on Pu)", "program": "dft", "known_error": "Its classing of a given order agreed with a second analysis for all 137 antiferromagnets in our tests, so it is as sure as the calculated order and structure."}, "notes": ["The values leave out spin–orbit coupling.", "The remaining notes are on the crystal's structure and ground state.", "The moments on plutonium are the spins alone, without the orbital moment, which opposes the spin and is usually as large or larger. The real moments on plutonium, and their order, may be quite different, or they may vanish.", "With spin–orbit coupling a gap in r²SCAN+U is usually too narrow, so it needn't be nearer the real one than the gap without.", "r²SCAN+U can choose the wrong magnetic order, or give one to a crystal that really has none."], "caution": "The crystal's structure or ground state is in some doubt; see the notes after the results.", "structure": {"cell": {"a": 5.915, "b": 5.653, "c": 5.975, "alpha": 66.95, "beta": 86.42, "gamma": 85.31}, "sites": [["Li", "2i", 0.1713, 0.2116, 0.1607], ["Li", "2i", 0.1284, 0.4158, 0.6641], ["Li", "2i", 0.5291, 0.7682, 0.5719], ["Pu", "2i", 0.3316, 0.7451, 0.0587], ["O", "1a", 0, 0, 0], ["O", "2i", 0.1798, 0.4303, 0.342], ["O", "2i", 0.3399, 0.5044, 0.8359], ["O", "2i", 0.4506, -0.0075, 0.248]], "relaxed_in": "r²SCAN+U (U = 1 eV on Pu)", "starting_structure": "a calculated one from the Open Quantum Materials Database"}, "values": {"is_altermagnet": false, "largest_spin_moment_within_a_sphere_μB": 3.48}, "ground_state": {"method": "r²SCAN+U", "program": "dft", "energy_above_hull_meV_per_atom": 48, "magnetic_order": "antiferromagnetic"}, "notes_on_the_results": {"notes": ["In the calculated order, spins are parallel out to 3.46 Å, and opposed in all of the Pu–Pu pairs at 3.55 Å and in all at 4.59 Å. The real crystal's pattern can be another.", "It isn't an altermagnet, since a translation takes one spin's atoms to the other's, which makes the two spins' bands the same at every k-point. None of the orders that were searched is one.", "The remaining notes are on the crystal's structure and ground state.", "The crystal's relaxation moved far from the starting structure."]}}